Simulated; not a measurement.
{"formula": "CuPtF6", "space_group": "Cc", "property": "relaxed structure and formation energy", "method": {"name": "r²SCAN", "program": "our DFT code", "known_error": "On oxides and halides in our tests, it missed measured formation enthalpies by 0.07 eV per atom and volumes by 1% on average. Its competing phases and elements may have used any of our builds. Put on one zero, their energies agreed within 0.13 meV per atom in nine of ten, but about one magnetic run in fifty ended in another state."}, "notes": ["A learned potential took the relaxation's first steps, and DFT finished it. No distortion of lower symmetry was looked for, except any that an order of spins or orbitals brings, so the crystal may be unstable against one.", "The values with spin–orbit coupling rest on a further run, with no atom moved and the spins started along c. All the others leave it out. In our tests on six compounds, our DFT code and VASP differed by 0.01 eV per atom on average in the coupling's effect on the formation energy.", "The hull is built from a list of measured and predicted phases of these elements, in the same method. Most of those were relaxed by a learned potential and then loosely by DFT, which in a few left the potential's cell as it was.", "In our tests the cohesive energies of 22 transition metals missed by 0.4 eV per atom on average, and a compound carries its elements' errors in proportion.", "A label such as F1 counts that element's sites, in the structure's order.", "The formation energy is relative to fcc Cu, fcc Pt and F₂ molecules.", "r²SCAN can choose the wrong magnetic order, or give one to a crystal that really has none."], "caution": "Some of these results are doubtful; see the notes after them.", "values": {"formation_energy_eV_per_atom": -1.652, "energy_above_hull_meV_per_atom": 0, "cohesive_energy_eV_per_atom": 3.51, "band_gap_eV": 0.92, "gap_is_direct": false, "least_direct_gap_eV": 0.95, "density_g_per_cm3": 6.47, "volume_Å3_per_atom": 11.95, "magnetic_order": "ferromagnetic", "kind_of_order_is_decided_in_this_method": false, "net_moment_μB_per_formula_unit": 1.0, "formation_energy_with_spin_orbit_eV_per_atom": -1.671, "band_gap_with_spin_orbit_eV": 0.89, "dimensions_of_bonding": 3, "is_polar": true, "nearest_neighbours_Å": {"Cu–F": 1.89, "Pt–F": 1.92}, "neighbours": {"Cu": "6 F at 1.89 to 2.16 Å [CuF₆ octahedron, uneven bonds, angles 85 to 100°]", "Pt": "6 F at 1.92 to 1.98 Å [PtF₆ octahedron]", "F1, F2, F4, F5 and F6": "1 Cu at 1.89 to 2.09 Å and 1 Pt at 1.93 to 1.98 Å (Cu–F–Pt 131 to 139°)", "F3": "1 Pt at 1.92 Å and 1 Cu at 2.16 Å (Pt–F–Cu 134°)"}, "shortest_distances_of_other_pairs_Å": {"Cu–Pt": 3.54}, "lowest_mixture_of_other_formulas": [{"formula": "PtF4", "space_group": "Fdd2", "share_of_atoms": 0.625, "formation_energy_eV_per_atom": -1.44, "structure_is_from": "the Materials Project"}, {"formula": "CuF2", "space_group": "P2_1/c", "share_of_atoms": 0.375, "formation_energy_eV_per_atom": -1.833, "structure_is_from": "the Materials Project"}], "energy_above_that_mixture_meV_per_atom": -64}, "measured": ["Measured on CuPtF6 (P-1): volume 12.28 Å³/atom (diffraction)."], "structure": {"cell": {"a": 4.86, "b": 8.463, "c": 9.296, "beta": 90.16}, "sites": [["Cu", "4a", 0, 0.1677, 0], ["Pt", "4a", 0.0138, 0.4823, 0.7496], ["F", "4a", 0.1714, 0.3164, 0.8745], ["F", "4a", 0.1799, 0.355, 0.3713], ["F", "4a", 0.1938, 0.012, 0.3707], ["F", "4a", 0.3429, 0.1747, 0.1251], ["F", "4a", 0.3452, 0.4833, 0.6263], ["F", "4a", 0.3617, 0.1461, 0.6293]], "relaxed_in": "r²SCAN", "before_relaxation": {"source": "a calculated one from the Alexandria database", "space_group": "P-31c", "cell": {"a": 4.974, "c": 9.376}, "sites": [["Cu", "2c", "1/3", "2/3", 0.25], ["Pt", "2b", 0, 0, 0], ["F", "12i", 0.0089, 0.3285, 0.1228]]}}, "notes_on_the_results": {"notes": ["Opposed spins lay about as low or lower in the rougher runs, and that order may not have been relaxed in the structure by which parallel spins then gained, so the kind of order isn't decided.", "The crystal's relaxation began in space group P-31c with 16 atoms in the primitive cell, and didn't keep that symmetry.", "Through its 6 F, Cu shares corners with 6 Pt. Through its 6 F, Pt shares corners with 6 Cu.", "Another structure of this formula, a measured one (COD 1538919) in space group P-1, lies 4 meV per atom below the crystal, which counts as a tie, and has nearly the same volume.", "The band gap is indirect, from a point near k = (0.26, 0, −0.2) to a point near k = (0.32, 0, 0.29). Both edges of the gap belong to the minority spin. The least direct gap within one spin lies at a point near k = (0.33, 0, 0.1). Here k is in the reciprocal axes of the conventional cell.", "Without a U, the gap in r²SCAN of a compound with moments on an open d shell can be several times too narrow."]}, "run_times": {"relaxation_and_ground_state": ["The learned potential PET-MAD, first guess at the structure, which DFT may not use (16 atoms): 17 s on 4 vCPUs (AMD EPYC).", "Our DFT code, r²SCAN single point (16 atoms, 75 k-points, spin-polarised): 15 s on 4 vCPUs (AMD EPYC).", "Our DFT code, r²SCAN single point (16 atoms, 144 k-points, spin-polarised, light settings): 31 s on 16 vCPUs (AMD EPYC).", "Our DFT code, r²SCAN relaxation, 4 runs (spin-polarised): from 14 s (16 atoms, 256 k-points, 6 steps) to 64 s (32 atoms, 54 k-points, 10 steps) on 16 vCPUs (AMD EPYC), summing to 2.3 min.", "Our DFT code, r²SCAN single point, 6 runs (16 atoms, light settings): from 7 s (144 k-points) to 15 s (144 k-points, spin-polarised) on 4 vCPUs (AMD EPYC), summing to 68 s.", "Our DFT code, r²SCAN single point, 17 runs (spin-polarised): from 8 s (16 atoms, 144 k-points, light settings) to 69 s (32 atoms, 96 k-points) on 16 vCPUs (AMD EPYC), summing to 7.5 min.", "Our DFT code, r²SCAN single point with band energies, 4 runs (16 atoms, spin-polarised): from 12 s (60 k-points, bands at 20 k-points) to 42 s (240 k-points, bands at 206 k-points) on 16 vCPUs (AMD EPYC), summing to 1.8 min.", "Our DFT code, r²SCAN+SOC single point with band energies (16 atoms, 60 k-points, bands at 20 k-points): 28 s on 16 vCPUs (AMD EPYC).", "Together these used 3.5 vCPU-hours."]}}